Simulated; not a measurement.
{"formula": "HfZr2S6", "space_group": "C2/m", "property": "lattice thermal conductivity", "of": {"temperature_K": 600}, "method": {"name": "the phonons' Boltzmann equation with three-phonon, four-phonon and isotope scattering, and wave-like tunnelling between branches, on forces from r²SCAN+rVV10", "program": "The DFT code, phono3py 4.13 and FourPhonon 1.3, with our own scripts for the force constants", "known_error": "In our tests near 300 K, some in PBEsol, crystals that were too anharmonic for this method or had imaginary modes came out at 0.3 to 4 times the measured value."}, "notes": ["Hf and Zr are ordered here on sites with like surroundings, over which a real sample may mix them at random. The conductivity is the ordered model's. Scattering by disorder is left out, so the disordered alloy's may be several times lower, above all where it mixes unlike masses.", "An element's sites are numbered in the order in which the structure lists them.", "Wavevectors q are in the reciprocal axes of the conventional cell.", "The values leave out spin–orbit coupling.", "The remaining notes are on the crystal's structure and ground state.", "The gap in r²SCAN+rVV10 is typically 20 to 30% too narrow, by our tests."], "caution": "Some of these results are doubtful; see the notes after them.", "structure": {"cell": {"a": 13.339, "b": 3.659, "c": 8.639, "beta": 104.42}, "sites": [["Hf", "2a", 0, 0, 0], ["Zr", "4i", 0.3334, 0, 0.6676], ["S", "4i", 0.0283, 0, 0.3019], ["S", "4i", 0.3045, 0, 0.3626], ["S", "4i", 0.364, 0, 0.9728]], "relaxed_in": "r²SCAN+rVV10", "starting_structure": "a calculated one from the Alexandria database"}, "values": {"conductivity_W_per_m_K": null}, "ground_state": {"method": "r²SCAN+rVV10", "program": "dft", "energy_above_hull_meV_per_atom": 1, "magnetic_order": "none"}, "notes_on_the_results": {"notes": ["The conductivity isn't settled, since at 600 K the calculated widths of its phonons are on average 8.4% of their frequencies, and we trust this perturbation theory only up to 8%. The fitted force constants give no imaginary phonon.", "The solution itself came to 3.65 W/(m K), as a mean over directions. That and the figures below may be far off, and count as no values. In our tests, crystals that were too anharmonic mostly came out at 0.4 to 0.9 times their measured conductivities, but CuI at 4 times. The force constants were fitted to the forces in 158 randomly displaced supercells, with Born charges found by perturbation theory with r²SCAN.", "By direction, the solution came to 1.85 W/(m K) along a, 5.11 along b and 3.06 along c, and its principal values are 0.94, 4.90 and 5.11. The lowest lies 29° from a. Across weak bonds the value is the least sure: in three layered crystals, other random supercells moved it by 11 to 24%, and the ratio of the best direction to the worst by up to 37%.", "The heat capacity is 1.78 MJ/(m³ K). In displacements as large as classical thermal motion's, the cubic forces are 23% of the harmonic ones. The strongest bonds set that figure, which says little of a loosely held atom. Over all the modes, most of which carry little heat, the phonons' widths are on average 8.4% of their frequencies. Four-phonon collisions make 12% of the scattering of those that carry the heat.", "Half of the heat is carried by phonons below 40 cm⁻¹, and nine tenths below 134, in a spectrum that reaches 347. Half is carried by free paths of over 42 nm, in modes that hold 0.74% of the heat capacity. Half is carried by phonons that are faster than 3.2 km/s, and half by those that live longer than 17 ps. These medians follow whichever modes still carry the heat, so more scattering can raise them. Those figures are of the mean over directions. In the worst one, half of the heat is carried by modes that hold 0.21% of the heat capacity, and the carriers' velocities have a median component that way of 1.6 km/s, and their lifetimes a median of 20 ps. In the best, those are 0.75%, 2.7 km/s and 8.3 ps.", "By frequency, in steps of 20 cm⁻¹ from zero, the shares of the heat are 11, 41, 18, 6, 5, 6, 6, 3 and 1%, with 5% above 180. By branch, counted from the lowest at each wavevector, the first 6 carry 19, 23, 27, 4, 5 and 9%, and the other 21 together 14%.", "These are the 8 modes with the largest shares of the heat on this mesh of 1,050 wavevectors, each with its number of equivalent wavevectors, its frequency, speed and lifetime, and their joint share: branch 3 at q = (1/5, 0, 0), ×2, 20 cm⁻¹, 5.3 km/s, 120 ps, 6.1%; branch 3 at q = (1/5, 1/15, −1/7), ×4, 35 cm⁻¹, 5.1 km/s, 32 ps, 2.9%; branch 3 at q = (0, 1/15, 0), ×2, 33 cm⁻¹, 5.4 km/s, 40 ps, 2.7%; branch 3 at q = (0, 0, 1/7), ×2, 29 cm⁻¹, 5.5 km/s, 38 ps, 2.3%; branch 2 at q = (0, 0, 1/7), ×2, 18 cm⁻¹, 3.4 km/s, 97 ps, 2.2%; branch 2 at q = (1/5, 1/15, 0), ×4, 24 cm⁻¹, 3.3 km/s, 53 ps, 2.1%; branch 3 at q = (1/5, 1/15, 0), ×4, 40 cm⁻¹, 5.2 km/s, 20 ps, 2.0%; branch 2 at q = (1/5, 0, −1/7), ×2, 13 cm⁻¹, 3.5 km/s, 79 ps, 1.9%. The modes nearest Γ also stand for the longer waves that the mesh misses, so their shares, and those of the lowest frequencies, depend on the mesh.", "It would be 14% higher without four-phonon scattering, the same with one isotope of each element, and 1% lower by relaxation times, which treat every collision as resisting the flow. Tunnelling between modes gives 6% of it, or 0.22 W/(m K), which is left out of the shares of the heat above. Our own correction for the longest sound waves, which phono3py's mesh samples poorly, gives 12% of the conductivity. In grains of 100 nm, whose walls scatter every phonon, it is 2.38 W/(m K), or 65% as much. That includes 0.22 W/(m K) of tunnelling, which was calculated again with the walls' scattering added to the modes' widths. Of the heat in those grains, tunnelling aside, half is carried below 52 cm⁻¹ and nine tenths below 150, and the lowest three branches carry 54%. With tunnelling, the conductivity within such a grain is 1.18 W/(m K) along a, 3.63 along b and 1.83 along c. Tunnelling isn't calculated again for the mean values without four-phonon scattering and with one isotope of each element, but is held at 0.22 W/(m K).", "By the fitted force constants, the lowest optical mode at Γ is 60 cm⁻¹, with 47% of its kinetic energy on Hf, 30% on Zr and 23% on S (10% on S2); and the lowest mode of the waves that double the cell, at q = (1, 0, 1/2), is 26 cm⁻¹, with 34% of its kinetic energy on Hf, 34% on Zr and 32% on S (11% on S3 and 10% on S1). Under 40 cm⁻¹ the fit can be off by tens of cm⁻¹, and can hide a weak instability. A mode can be low because its atoms are heavy, so these shares needn't show which atom is held most loosely.", "At 600 K its phonons are strongly damped. Heat then also shifts their frequencies, which is left out, and can change the value by a third or more.", "A separate calculation of its harmonic spectrum, by frozen waves, found no imaginary mode at its own wavevectors."]}, "run_times": {"this_property": ["Drawing of randomly displaced supercells: 1 s on 4 vCPUs (AMD EPYC).", "r²SCAN+rVV10 single point, 132 runs: from 6 s (27 atoms, 12 k-points) to 34 s (45 atoms, 24 k-points) on 16 vCPUs, summing to 24 min.", "r²SCAN+rVV10 single point, 30 runs (27 atoms): from 9 s (2×2×2 k-mesh) to 20 s (10 k-points) on 4 vCPUs (AMD EPYC), summing to 8.1 min.", "r²SCAN DFPT permittivity and Born charges with their ground state (9 atoms, 120 k-points, further k-points of its own for the field's response): 29 s on 16 vCPUs (AMD EPYC).", "phono3py and FourPhonon, phonon Boltzmann transport with three-phonon scattering and randomly sampled four-phonon processes, after a fit of force constants to given forces (9 atoms, 1,050 three-phonon q-points): 4.7 min on 16 vCPUs (Intel Xeon).", "Together these used 8.3 vCPU-hours."]}}